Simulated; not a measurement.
{"formula": "CoC4O4·4H2O", "space_group": "C2/c", "property": "magnetic ground state among collinear orders", "method": {"name": "r²SCAN+U+rVV10 (U = 2.3 eV on Co)", "program": "dft", "known_error": "On oxides and halides with a U in our tests, it told rightly whether a magnet has a net moment or is an antiferromagnet in 158 of 184, missed measured ordered moments by 0.3 μB on average, and gave an order to 10 of 11 that really have none. Its competing phases and elements may have used one too. Put on one zero, their energies agreed within 0.13 meV per atom in nine of ten, but about one magnetic run in fifty ended in another state."}, "notes": ["The moments are spins alone, and a site's is that within a sphere whose radius is about 0.4 of its atom's shortest bond.", "In our tests on oxides, the gap in r²SCAN with a U missed measured ones by 0.5 eV on average, and was about as often too wide as too narrow."], "caution": "Some of these results are doubtful; see the notes after them.", "structure": {"cell": {"a": 8.705, "b": 13.461, "c": 6.577, "beta": 99.26}, "sites": [["Co", "4c", 0.25, 0.25, 0], ["H", "8f", 0.1012, 0.2498, 0.6089], ["H", "8f", 0.1374, 0.125, 0.2468], ["H", "8f", 0.1497, 0.0653, 0.0495], ["H", "8f", 0.2027, 0.1517, 0.6238], ["C", "8f", 0.0252, 0.425, 0.9968], ["C", "8f", 0.1168, 0.483, 0.5028], ["O", "8f", 0.0501, 0.3336, 0.9931], ["O", "8f", 0.1205, 0.1312, 0.0979], ["O", "8f", 0.1858, 0.2139, 0.6938], ["O", "8f", 0.2568, 0.4607, 0.5048]], "relaxed_in": "r²SCAN+U+rVV10 (U = 2.3 eV on Co)", "starting_structure": "a measured one from the Crystallography Open Database"}, "values": {"magnetic_order": "antiferromagnetic", "kind_of_order_is_decided_in_this_method": false, "net_moment_μB_per_formula_unit": 0.0, "site_moments_μB": {"Co": [2.64, -2.64]}, "list_of_orders": [{"order": "spins opposed in all of the Co–Co pairs at 5.02 Å, all at 5.86 Å, none at 6.58 Å and none at 7.49 Å", "energy_meV_per_magnetic_atom": -0.2}, {"order": "spins opposed in none of the Co–Co pairs at 5.02 Å, all at 5.86 Å, all at 6.58 Å and half at 7.49 Å", "energy_meV_per_magnetic_atom": -0.2}, {"order": "the ground state's order (spins opposed in all of the Co–Co pairs at 5.02 Å, all at 5.86 Å, none at 6.58 Å and all at 7.49 Å)", "energy_meV_per_magnetic_atom": -0.2}, {"order": "spins opposed in half of the Co–Co pairs at 5.02 Å, half at 5.86 Å, all at 6.58 Å and half at 7.49 Å", "energy_meV_per_magnetic_atom": -0.2}, {"order": "parallel spins", "energy_meV_per_magnetic_atom": 0}]}, "ground_state": {"method": "r²SCAN+U+rVV10", "program": "dft", "energy_above_hull_meV_per_atom": 148}, "notes_on_the_results": {"notes": ["By their coarse meshes of k-points, the list's energies can be several meV off.", "The lowest orders that were compared lie within 1 meV per magnetic atom of each other, so in this method the crystal would order only below about 10 K, if at all, unless other pairs of spins couple more strongly.", "The magnetic order is undecided, since the lowest states are too close to rank with confidence. One of them has a net moment of 3.0 μB per formula unit, and the values are for another. Spins are opposed in all of the Co–Co pairs at 5.02 Å and in all at 5.86 Å. The spins form alternating (110) layers, 3.6 Å apart.", "This is the lowest state found from nine collinear starts. The list's distances and energies, per Co, are from rougher runs with fewer k-points, on the structure relaxed from parallel spins. With the full k-points, and relaxed only where that promised a gain, this state lies 0.2 meV per Co below parallel spins. Relaxing this order promised next to no gain, so its structure is the one to which the parallel start relaxed. The order that is lowest in the list has no final run to set against this one, so the pattern of the opposed spins is in doubt. The gap depends on the order: in r²SCAN+U+rVV10 and on the same k-points, another state, with a net moment of 3.0 μB per formula unit, has a gap that is 0.09 eV narrower. The list leaves out further states, from −0.1 up.", "The electrons with a U may settle in several states, and this is the lowest that a search found in this cell."]}}